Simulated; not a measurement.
{"formula": "Pd3AuZn4", "space_group": "P4/mmm", "property": "optical response and colour of a metal", "method": {"name": "r²SCAN", "program": "dft", "known_error": "In our tests on 21 metals, its reflectance near 633 nm missed the measured one by 4 percentage points in the median, but by 19 to 28 in copper, TiN and AuAl₂, and in an earlier test by 38 in VN."}, "notes": ["The spectrum is that of independent particles, without local fields or spin–orbit coupling. The free electrons' damping isn't calculated, but taken as 0.1 eV. The transitions between bands are smeared by 0.1 eV, and their lifetimes, which would smooth peaks and dips, are left out.", "A reflectance is a flat surface's at normal incidence, and the colour is that of its mirror reflection in daylight. They and ε are means over polarisations. The film is free-standing and has that mean ε, and the sunlight is AM1.5G. The sphere is far smaller than the wavelength, and a value for a range is a mean over photon energy.", "The lowest plasmon is taken as the first energy at which ε₁ rises through zero with an ε₂ under 2, or under 5 if that zero is sharp."], "structure": {"cell": {"a": 2.92, "c": 13.477}, "sites": [["Pd", "1a", 0, 0, 0], ["Pd", "2g", 0, 0, 0.2428], ["Au", "1b", 0, 0, 0.5], ["Zn", "2h", 0.5, 0.5, 0.1216], ["Zn", "2h", 0.5, 0.5, 0.3642]], "relaxed_in": "r²SCAN", "starting_structure": "a calculated one from the Alexandria database"}, "values": {"unscreened_plasma_energy_of_free_electrons_eV": 6.95, "least_unscreened_plasma_energy_over_polarisations_eV": 6.52, "polarisation_of_plasmon_and_onset": "along c", "lowest_plasmon_eV": null, "interband_onset_eV": null, "reflectance_percent": {"450 nm": 48, "550 nm": 61, "633 nm": 74, "650 nm": 77}, "permittivity_at_633_nm": {"ε1": -10, "ε2": 6.4}, "interband_ε2": {"0.5 eV": 94, "0.75 eV": 38, "1 eV": 20, "1.25 eV": 9.5, "1.5 eV": 7.5, "2 eV": 5.9, "3 eV": 6.6, "5 eV": 5.7}, "plasmonic_quality_−ε1/ε2_at_633_nm": 1.6, "colour_CIELAB": {"L*": 83, "a*": 4, "b*": 14, "C*": 14}, "sunlight_absorbed_by_an_opaque_piece_percent": 25, "daylight_through_a_10_nm_film_percent": 46, "width_of_hyperbolic_range_eV": 0.0, "absorption_of_a_small_sphere_in_water_um2_per_um3": {"400 to 700 nm": 31, "700 to 1350 nm": 2.6}, "mean_interband_ε2_from_800_to_2500_nm": 27}, "ground_state": {"method": "r²SCAN", "program": "dft", "energy_above_hull_meV_per_atom": 8, "magnetic_order": "none"}, "notes_on_the_results": {"notes": ["The free electrons' plasma energy is 6.95 eV (6.5 across c and 7.7 along c). The plasmon is given for light polarised along c, where the crystal conducts best. That polarisation's ε₁ first rises through zero at 7.00 eV, but with an ε₂ of 3.5 that is too damped to count as a plasmon. With such a loss a zero counts only if its width is under a fifth of its energy, and this one's width is 4.82 eV. That polarisation has no plasmon up to 24 eV.", "Up to 8 eV, the mean ε₂ of the transitions between bands has a local peak of 7.7 at 3.6 eV. For light polarised along c, the ε₂ of the transitions between bands is already over 1 at 0.3 eV, the lowest energy that is looked at, so no onset is given.", "At 633 nm, by axis, ε is −8.4 + 7.5i across c and −14 + 4.2i along c. Depending on the polarisation, it reflects 67% across c and 87% along c, a contrast of 20 points.", "The absorption of a small sphere of it in water has no strong, clear peak between 0.5 and 5 eV, but rises to 79 μm² per μm³ by 5 eV. The sphere's plasmon needs ε₁ near −3.5 and a small ε₂.", "From 3.36 eV to 4.34 eV, ε₁ is negative for one polarisation and positive for another, and that is the widest of several such stretches. But to count as hyperbolic it has to be larger in size than ε₂ in both, and no such range is 0.05 eV wide. Within that stretch it comes nearest at 4.04 eV, where ε is 0.48 + 7.3i across c and −2.3 + 7.5i along c."]}, "run_times": {"this_property": ["r²SCAN single point with independent-particle optics (8 atoms, 512 k-points, 128-point k-mesh for the optics, 114 bands, k·p interpolation between the k-points): 81 s on 4 vCPUs (AMD EPYC)."]}}